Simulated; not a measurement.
{"formula": "RbKSnSeS2", "space_group": "P-1", "property": "Bader charges", "method": {"name": "r²SCAN+rVV10, with Bader's analysis of the density", "program": "our DFT code", "known_error": "In our tests on over 100 crystals, our DFT code's and VASP's mean charges of an element differed by 0.01 e in the median, and by about 0.3 e at most, in perchlorates, where our DFT code's match a calculation with all the electrons."}, "notes": ["Sites are numbered by element in the order of the structure's list, and are given only where an element's atoms differ by 0.05 e or more.", "A Bader charge is not an oxidation state: in a salt it's usually smaller, and in an alloy it also counts how the atoms share the space.", "Our own script averages the atoms' charges, and gives any maximum of the density on a bond between two like atoms of a non-metal or metalloid to those atoms.", "The values leave out spin–orbit coupling.", "The remaining notes are on the crystal's structure and ground state.", "The gap in r²SCAN+rVV10 is typically 20 to 30% too narrow, by our tests."], "values": {"mean_charges_e": {"Rb": 0.83, "K": 0.83, "Sn": 1.47, "Se": -1.0, "S": -1.06}, "charges_of_unlike_sites_e": {"S1": -1.01, "S2": -1.11}, "mean_basin_volumes_Å3": {"Rb": 29.4, "K": 22.3, "Sn": 19.6, "Se": 44.3, "S": 37.7}}, "structure": {"cell": {"a": 6.867, "b": 7.622, "c": 8.467, "alpha": 76.39, "beta": 72.26, "gamma": 65.84}, "sites": [["Rb", "2i", 0.1707, 0.4474, 0.1745], ["K", "2i", 0.4088, 0.7863, 0.3749], ["Sn", "2i", 0.1426, 0.936, 0.8063], ["Se", "2i", 0.1337, 0.1899, 0.564], ["S", "2i", 0.2345, 0.0265, 0.0306], ["S", "2i", 0.3357, 0.6089, 0.769]], "relaxed_in": "r²SCAN+rVV10", "starting_structure": "a calculated one from the Open Quantum Materials Database"}, "ground_state": {"method": "r²SCAN+rVV10", "program": "our DFT code", "energy_above_hull_meV_per_atom": 0, "magnetic_order": "none"}, "run_times": {"this_property": ["Our DFT code, r²SCAN+rVV10 single point with Bader charges (12 atoms, 120 k-points): 21 s on 16 vCPUs (Intel Xeon)."]}}